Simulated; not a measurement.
{"formula": "BeO", "space_group": "P6_3mc", "property": "a dopant's or impurity's charge states, levels and formation energy", "of": {"defect": "Na on Be's site"}, "series": ["Guests on Be's site in BeO (P6_3mc)", "Na on Be's site in different crystals"], "results": {"r²SCAN": {"method": {"name": "r²SCAN supercell at one k-point, searched from several starting structures in PBEsol, corrected for its size, and set against HSE06's band edges, with the energies of the states that are stable or nearly so from a larger supercell of 224 atoms", "program": "VASP 6.6.1 for the supercells and the alignment of the band edges, and our DFT code for the host's permittivities, gap in HSE06 and competing phases, with our own scripts for the search, the relaxations and the size correction", "known_error": "As it's run here, 23 levels of single acceptors were 0.20 eV from measured ones on average, or 48% of their mean depth, and mostly too deep. It gave no value for 1 more, which may be the harder ones. The tests of the method as it's run here weren't blind: the calculation, and our rules for which values count, were refined after results on those cases had been seen, though nothing was fitted to them. With earlier builds and no larger supercell, a blind test missed our pass mark on 15 acceptors, whose depths were 0.20 eV from measured ones on average (75% of the mean depth), and mostly too large. Localised holes have come out as much as 0.8 eV too deep, which for Zn in Ga₂O₃ was 108% of the measured depth. Formation energies were checked only for 8 interstitial 3d metals in Si, and were 0.43 eV (16%) from measured ones on average, and mostly too low.", "formation_energies": "They are VASP's, all shifted by under 0.01 eV, which is our DFT code's difference from it on single points at a charge of −1, each with its own elements. That is because VASP's PAW files here are lighter."}, "values": {"host_band_gap_in_HSE06_eV": 9.56, "stable_charges": [0, -1], "further_charges_may_be_stable": true, "transition_levels": [{"charges": "0/-1", "rests_on": "the carrier's orbital in the distorted cell without it, which avoids self-interaction", "above_valence_band_eV": 2.21, "below_conduction_band_eV": 7.35, "kind": "hole localised at the defect"}], "formation_energy_with_fermi_level_at_valence_band_top_eV": {"0": 3.23, "-1": 5.44}, "formation_energy_with_fermi_level_in_mid_gap_eV": 0.66, "growth_for_these_energies": {"favours_the_defect": "most", "chemical_potentials_from_elements_at_0_K_eV": {"Na": -1.66, "Be": -4.85}, "in_equilibrium_with": ["O₂ gas at 1000 K and 1 bar", "solid Na₂BeO₂ from the Materials Project"]}, "unpaired_electrons": {"0": 1, "-1": 0}, "capture_of_a_carrier": {"charge_before": 0, "captures": "electron", "zero_phonon_line_eV": 7.35, "relaxation_energy_eV": 1.36, "mean_phonon_energy_meV": 107, "huang_rhys_factor": 12.7, "classical_barrier_to_nonradiative_capture_eV": 6.61, "emission_peak_if_radiative_eV": 5.99, "emission_width_at_300_K_eV": 0.91}}, "bader_charges": {"method": "Bader's partition of r²SCAN's density in our DFT code, on VASP's structures and spins, in units of e. They are usually much smaller than formal charges.", "by_the_cell's_charge": {"−1": {"guest": 0.83, "atom_that_it_replaces": 1.76, "nearest_neighbours": [{"element": "O", "count": 4, "mean_charge": -1.73, "in_the_perfect_crystal": -1.76}]}}}, "second_code": {"method": "Our DFT code repeated the stable states in r²SCAN as single points on VASP's structures and spins, with its own PAW files and its own energies of the elements. It then searched each for a lower electronic state, with the spin free and the atoms held. The structures, the band edges, any change in a larger supercell and any hydrogen-like estimate are taken from the first calculation, so those aren't checked. For a localised carrier only the closed shell at its structure was repeated, since its energy is taken from that.", "levels_above_valence_band": {"(0/−1)": {"VASP_eV": 2.21, "dft_eV": 2.18, "difference_as_percent_of_the_gap": -0.4}}, "formation_energy_from_the_elements_in_mid_gap": {"VASP_eV": 3.86, "dft_eV": 3.85, "difference_as_percent": -0.1}, "search_by_charge": {"−1": "It found no state more than 0.05 eV lower."}}}, "HSE06": {"method": {"name": "HSE06 supercell at one k-point, with the atoms relaxed from where r²SCAN left them after a search in PBEsol, and also from where the other hybrid did, and corrected for its size, with r²SCAN's changes of energy in a larger supercell of 224 atoms", "program": "Our DFT code, after the semilocal runs in VASP 6.6.1, with our own scripts for the search, the relaxations and the size correction", "known_error": "As it's run here, 22 levels of single acceptors were 0.12 eV from measured ones on average, or 29% of their mean depth. It gave no value for 2 more, which may be the harder ones. The tests of the method as it's run here weren't blind: the calculation, and our rules for which values count, were refined after results on those cases had been seen, though nothing was fitted to them. It usually binds a localised hole less deeply than the study in r²SCAN does."}, "values": {"host_band_gap_eV": 9.56, "stable_charges": [1, 0, -1], "further_charges_may_be_stable": true, "transition_levels": [{"charges": "+1/0", "above_valence_band_eV": 0.64, "below_conduction_band_eV": 8.92}, {"charges": "0/-1", "above_valence_band_eV": 1.1, "below_conduction_band_eV": 8.47}], "capture_of_a_carrier": {"charge_before": 0, "captures": "electron", "zero_phonon_line_eV": 8.47, "relaxation_energy_eV": 1.33, "mean_phonon_energy_meV": 108, "huang_rhys_factor": 12.3, "classical_barrier_to_nonradiative_capture_eV": 9.58, "emission_peak_if_radiative_eV": 7.14, "emission_width_at_300_K_eV": 0.9}}, "second_code": {"method": "For a random sample, VASP repeated this study in HSE06 with its own PAW files, from the same structures of r²SCAN's, which it relaxed. It shares the host's gap, the step from the supercell's k-point to the valence-band top, the permittivity and r²SCAN's changes in a larger supercell. It tried only the spins that r²SCAN had, and made no search for a lower state.", "levels_above_valence_band": {"(+1/0)": {"dft_eV": 0.64, "VASP_eV": 0.66, "difference_as_percent_of_the_gap": 0.2}, "(0/−1)": {"dft_eV": 1.1, "VASP_eV": 1.11, "difference_as_percent_of_the_gap": 0.2}}, "formation_energy_from_the_elements_in_mid_gap": {"dft_eV": 3.81, "VASP_eV": 3.93, "difference_as_percent": 2.9}}}, "DD-RSH-CAM": {"method": {"name": "DD-RSH-CAM supercell at one k-point, with the atoms relaxed from where r²SCAN left them after a search in PBEsol, and also from where the other hybrid did, and corrected for its size, with r²SCAN's changes of energy in a larger supercell of 224 atoms", "program": "Our DFT code, after the semilocal runs in VASP 6.6.1, with our own scripts for the search, the relaxations and the size correction", "known_error": "As it's run here, 20 levels of single acceptors were 0.53 eV from measured ones on average, or 122% of their mean depth, and mostly too deep. We count that as a miss. It gave no value for 4 more, which may be the harder ones. The tests of the method as it's run here weren't blind: the calculation, and our rules for which values count, were refined after results on those cases had been seen, though nothing was fitted to them. Localised holes have come out over 1 eV too deep, which for Li in MgO is over 150% of the measured depth."}, "values": {"host_band_gap_eV": 11.66, "stable_charges": [2, 1, 0, -1], "further_charges_may_be_stable": true, "transition_levels": [{"charges": "+2/+1", "above_valence_band_eV": 1.37, "below_conduction_band_eV": 10.29}, {"charges": "+1/0", "above_valence_band_eV": 2.11, "below_conduction_band_eV": 9.56}, {"charges": "0/-1", "above_valence_band_eV": 2.6, "below_conduction_band_eV": 9.06}], "capture_of_a_carrier": {"charge_before": 0, "captures": "electron", "zero_phonon_line_eV": 9.06, "relaxation_energy_eV": 1.63, "mean_phonon_energy_meV": 106, "huang_rhys_factor": 15.3, "classical_barrier_to_nonradiative_capture_eV": 8.45, "emission_peak_if_radiative_eV": 7.43, "emission_width_at_300_K_eV": 1.0}}, "second_code": {"method": "For a random sample, VASP repeated this study in DD-RSH-CAM with its own PAW files, from the same structures of r²SCAN's, which it relaxed. It shares the host's gap, the step from the supercell's k-point to the valence-band top, the permittivity and r²SCAN's changes in a larger supercell. It tried only the spins that r²SCAN had, and made no search for a lower state.", "levels_above_valence_band": {"(+2/+1)": {"dft_eV": 1.37, "VASP_eV": 1.39, "difference_as_percent_of_the_gap": 0.2}, "(+1/0)": {"dft_eV": 2.11, "VASP_eV": 2.13, "difference_as_percent_of_the_gap": 0.2}, "(0/−1)": {"dft_eV": 2.6, "VASP_eV": 2.62, "difference_as_percent_of_the_gap": 0.1}}, "differences": "The charges that come out stable in the supercell, before any doubt of them, are +3, +2, +1, 0, −1 in our DFT code, but +2, +1, 0, −1 in VASP."}}}, "agreement": "The functionals r²SCAN, HSE06 and DD-RSH-CAM agree that this defect can turn negative (an acceptor level), but not on whether it can also turn positive (a donor level): in r²SCAN it is stable at a charge of 0 and −1; in HSE06 at +1, 0 and −1; in DD-RSH-CAM at +2, +1, 0 and −1. A level counts here however deep it is, and needn't dope the crystal. In r²SCAN a state at a disputed charge isn't counted, so that difference may not be real. Further charges may be stable in each. Of the levels that can be compared, (0/−1) differs most: r²SCAN, HSE06 and DD-RSH-CAM put it 23%, 12% and 22% of the way up their gaps, and differ by 11% of the gap. These results aren't independent: the hybrids start from r²SCAN's structures and spins, or from each other's, and try no other charge, and r²SCAN takes HSE06's band edges.", "formation_energy_from_the_elements_in_mid_gap": {"about": "The guest comes from its element at 0 K, and any atom that it replaces returns to its own, so no compound limits their chemical potentials. The Fermi level is in the middle of HSE06's gap, and each method has its own lowest charge there. The elements have r²SCAN's structures and magnetic orders in each method, but for weak moments and moves worth under 0.05 eV, and any change that r²SCAN found in a larger supercell is added in each. Unless it's noted otherwise, the r²SCAN and rev-vdW-DF2 values are VASP's, shifted by our DFT code's difference from it on single points in r²SCAN. The HSE06 value comes from the same code and supercells as its levels, with no dispersion forces. The rev-vdW-DF2 value comes from single points in VASP on r²SCAN's structures and spins, at each charge within 0.5 eV of the lowest in r²SCAN. HSE06's and rev-vdW-DF2's formation energies haven't been checked against measurements.", "r²SCAN": {"program": "VASP, shifted towards our DFT code", "charge": -1, "energy_eV": 3.85}, "HSE06": {"program": "our DFT code", "charge": -1, "energy_eV": 3.81, "by_charge_with_fermi_level_at_valence_band_top_eV": {"+1": 6.86, "0": 7.5, "−1": 8.6}}, "rev-vdW-DF2": {"program": "VASP, shifted towards our DFT code", "charge": -1, "energy_eV": 4.05}, "agreement": {"on_the_sign": "they agree", "spread_eV": 0.24, "spread_as_percent_of_the_mean_size": 6}}, "explaining_quantities": {"about": "These are for the first supercell, and the charges that came out stable, except those whose energy is only an estimate. Each functional relaxes from the last one's structure, and stops once it's predicted to gain under 8 meV more (16 in r²SCAN, after its first step), so distances may be a few hundredths of an Å off its own minimum, or still the last one's. One k-point can split bonds that should be equal, by as much as 6% for a soft centre in a narrow gap, and so a splitting of that size doesn't show a real distortion. A guest's move off its site may be false too. Orbitals are Kohn–Sham ones at the supercell's one k-point, which misses the band edges, and count from that functional's own valence-band top with no correction for the cell's charge, so they aren't transition levels. The nearest atoms needn't all be bonded.", "host_band_edges_on_r²SCAN's_structure_with_the_mean_potentials_aligned": {"r²SCAN": {"valence_band_top_eV": 0.0, "conduction_band_bottom_eV": 8.57}, "HSE06": {"valence_band_top_eV": -0.89, "conduction_band_bottom_eV": 8.67}}, "host_static_permittivity_in_r²SCAN_principal_values": [6.7, 6.7, 7.5], "r²SCAN": {"moments_and_shares": "within VASP's atomic spheres", "nearest_atoms_of_the_replaced_atom_Å": {"O": [1.64, 1.64, 1.64, 1.65]}, "by_charge": {"0": {"nearest_atoms_Å": {"O": [1.96, 1.98, 1.99, 2.01]}, "guest_off_its_site_Å": 0.13, "largest_move_of_a_host_atom_Å": 0.44, "percent_of_the_trapped_carrier_on_the_guest": 4}, "-1": {"no_atom_moved_in_this_functional": true, "nearest_atoms_Å": {"O": [1.97, 1.97, 1.97, 1.99]}, "guest_off_its_site_Å": 0.04, "largest_move_of_a_host_atom_Å": 0.34, "the_cell's_moment_μB": 0, "highest_filled_orbital": {"eV": 0.61, "percent_on_the_guest": 2}, "lowest_empty_orbital": {"eV": 9.14, "percent_on_the_guest": 1}}}}, "HSE06": {"moments_and_shares": "Hirshfeld's and Voronoi's, in our DFT code", "nearest_atoms_of_the_replaced_atom_Å": {"O": [1.64, 1.64, 1.64, 1.65]}, "by_charge": {"+1": {"nearest_atoms_Å": {"O": [1.99, 1.99, 1.99, 2.02]}, "guest_off_its_site_Å": 0.11, "largest_move_of_a_host_atom_Å": 0.44, "the_cell's_moment_μB": 2, "moment_on_the_guest_μB": 0.04, "highest_filled_orbital": {"eV": 0.23, "percent_on_the_guest": 3}, "lowest_empty_orbital": {"eV": 1.46, "percent_on_the_guest": 4}}, "0": {"nearest_atoms_Å": {"O": [1.98, 1.98, 2.0, 2.0]}, "guest_off_its_site_Å": 0.11, "largest_move_of_a_host_atom_Å": 0.45, "the_cell's_moment_μB": 1, "moment_on_the_guest_μB": 0.02, "highest_filled_orbital": {"eV": 0.35, "percent_on_the_guest": 3}, "lowest_empty_orbital": {"eV": 1.66, "percent_on_the_guest": 4}}, "-1": {"nearest_atoms_Å": {"O": [1.99, 1.99, 1.98, 2.01]}, "guest_off_its_site_Å": 0.03, "largest_move_of_a_host_atom_Å": 0.36, "the_cell's_moment_μB": 0, "highest_filled_orbital": {"eV": 0.49, "percent_on_the_guest": 3}, "lowest_empty_orbital": {"eV": 10.13, "percent_on_the_guest": 1}}}}, "DD-RSH-CAM": {"moments_and_shares": "Hirshfeld's and Voronoi's, in our DFT code", "nearest_atoms_of_the_replaced_atom_Å": {"O": [1.64, 1.64, 1.64, 1.65]}, "by_charge": {"+3": {"is_settled": false, "nearest_atoms_Å": {"O": [2.06, 2.09, 2.16, 2.16, 2.36]}, "guest_off_its_site_Å": 0.34, "largest_move_of_a_host_atom_Å": 0.73, "the_cell's_moment_μB": 0, "highest_filled_orbital": {"eV": 0.05, "percent_on_the_guest": 2}, "lowest_empty_orbital": {"eV": 7.86, "percent_on_the_guest": 4}}, "+2": {"nearest_atoms_Å": {"O": [2.0, 2.0, 2.0, 2.04]}, "guest_off_its_site_Å": 0.14, "largest_move_of_a_host_atom_Å": 0.43, "the_cell's_moment_μB": 1, "moment_on_the_guest_μB": 0.03, "highest_filled_orbital": {"eV": -0.19, "percent_on_the_guest": 2}, "lowest_empty_orbital": {"eV": 4.4, "percent_on_the_guest": 7}}, "+1": {"nearest_atoms_Å": {"O": [1.98, 1.98, 1.99, 2.02]}, "guest_off_its_site_Å": 0.1, "largest_move_of_a_host_atom_Å": 0.43, "the_cell's_moment_μB": 2, "moment_on_the_guest_μB": 0.05, "highest_filled_orbital": {"eV": 0.1, "percent_on_the_guest": 3}, "lowest_empty_orbital": {"eV": 4.54, "percent_on_the_guest": 6}}, "0": {"nearest_atoms_Å": {"O": [1.98, 1.98, 1.99, 2.0]}, "guest_off_its_site_Å": 0.09, "largest_move_of_a_host_atom_Å": 0.42, "the_cell's_moment_μB": 1, "moment_on_the_guest_μB": 0.03, "highest_filled_orbital": {"eV": 0.24, "percent_on_the_guest": 2}, "lowest_empty_orbital": {"eV": 4.89, "percent_on_the_guest": 6}}, "-1": {"nearest_atoms_Å": {"O": [1.98, 1.98, 1.98, 2.0]}, "guest_off_its_site_Å": 0.03, "largest_move_of_a_host_atom_Å": 0.35, "the_cell's_moment_μB": 0, "highest_filled_orbital": {"eV": 0.36, "percent_on_the_guest": 2}, "lowest_empty_orbital": {"eV": 12.29, "percent_on_the_guest": 1}}}}}, "structure": {"host": {"relaxed_in": "r²SCAN", "relaxed_by": "our DFT code", "cell": {"a": 2.691, "c": 4.371}, "sites": [["Be", "2b", "1/3", "2/3", 0], ["O", "2b", "1/3", "2/3", 0.3777]], "starting_structure": "a measured one from the Crystallography Open Database"}, "defect_in_r²SCAN": {"supercell_vectors_Å": [[6.727, 6.991, 0.0], [-2.691, 9.321, 0.0], [4.036, 2.33, 8.741]], "the_16_nearest_atoms_from_the_guest_by_charge_Å": {"0": [["O", 0.02, 1.88, -0.56], ["O", -1.61, -1.03, -0.53], ["O", 1.62, -1.02, -0.54], ["O", 0.01, -0.09, 2.01], ["O", 0.0, -0.08, -2.54], ["Be", -1.41, -0.92, -2.08], ["Be", 1.42, -0.91, -2.09], ["Be", 0.01, 1.51, -2.24], ["Be", 1.47, 2.3, 0.14], ["Be", -2.73, -0.14, 0.08], ["Be", -1.43, 2.34, 0.13], ["Be", 2.75, -0.15, 0.09], ["Be", 0.01, 1.44, 2.35], ["Be", 1.38, -2.44, 0.08], ["Be", -1.33, -0.87, 2.31], ["Be", -1.39, -2.45, 0.08]], "-1": [["O", -0.01, 1.88, -0.6], ["O", 1.62, -0.94, -0.6], ["O", -1.63, -0.94, -0.59], ["O", -0.01, 0.0, 1.99], ["O", -0.01, 0.0, -2.62], ["Be", -1.4, -0.8, -2.14], ["Be", 0.0, 1.62, -2.14], ["Be", 1.4, -0.81, -2.15], ["Be", 1.38, -2.35, 0.02], ["Be", 1.34, 2.38, 0.02], ["Be", 2.73, -0.04, 0.02], ["Be", -2.74, -0.02, 0.02], ["Be", -1.41, -2.35, 0.02], ["Be", -1.34, 2.39, 0.02], ["Be", 1.34, -0.78, 2.27], ["Be", -1.35, -0.77, 2.27]]}}}, "notes": {"on all the methods": ["Charges from +3 to −1 were calculated, in a supercell of 104 atoms whose images lie 9.7 Å apart. There, at one mean-value k-point, away from Γ, VASP relaxed 41 defect structures with PBEsol, and then, with r²SCAN, the best at each charge that the defect held. A relaxation stops, often at its first step in the second functional, once it is predicted to gain under 4 meV more in the first or 8 meV in the second (16 after its first step), and that gain is counted. One that runs out of steps may have up to 50 meV left. The size correction (after Kumagai and Oba) uses a static permittivity of 6.7 to 7.5 by axis. Of the structures in PBEsol, 20 began from random distortions, at charges of +2, +1 and −1, and one of these came to no usable end. Where PBEsol left other forms near the best there, the lowest few were relaxed in r²SCAN too. That stage found no clearly lower state that is counted.", "Only the nearest neighbours are listed, so longer bonds may be left out.", "Every value leaves out spin–orbit coupling, which in r²SCAN hardly changes the host's gap.", "The host was relaxed with its symmetry kept. On a coarser k-mesh that both codes took, VASP's gap with the supercell's PAW files differs from our DFT code's in HSE06 by +0.000 eV (+0.0%), and in DD-RSH-CAM by −0.006 eV (−0.1%).", "DD-RSH-CAM's share of exact exchange comes from the electronic permittivity in r²SCAN, and wasn't made self-consistent. Fitted to the screening in the random-phase approximation on r²SCAN's bands, its inverse range is 1.55 Å⁻¹.", "The search can still miss a lower structure. In 91 settled defects of a random sample, twelve further random starting structures at each charge that they held lowered the least energy at some Fermi level by over 0.1 eV in 11, in r²SCAN's first supercell. The median of those falls was 0.4 eV (17% of the gap), and the largest 1.9 eV. Counting unstable charges too, 27 of 424 states fell by over 0.1 eV. This record's values include no such further random structures.", "To scale any error here, 0.1 eV is 1% of this crystal's gap in HSE06. The tests and other runs of ours that the methods' notes cite mostly used earlier builds of the programs."], "on r²SCAN": ["Aligned by the mean electrostatic potential, HSE06's valence-band top lies 0.89 eV below r²SCAN's, and its conduction-band bottom 0.10 eV above r²SCAN's, whose gap is 8.57 eV with the supercell's settings. Unless it is said below, a deep level stays put while those edges move, so its depth changes by that edge's shift.", "With r²SCAN, VASP also relaxed the states that are stable or nearly so in a larger supercell, of 224 atoms whose images lie 12.5 Å apart, and corrected them likewise. That changed their energies by −0.02 eV at 0 with the hole trapped and −0.11 eV at −1. The results include those changes, while the structures and the relaxation that follows a capture are the first cell's. Any other charge takes the change of the nearest one that was repeated without a trapped carrier. Counting from the valence-band top, the first cell alone gave (0/−1) at 2.31 eV. A still larger cell might move the formation energy by up to as much again, either way.", "At the level (0/−1) the hole is localised on a single O (one with 3 Be and 1 Na neighbours). Its energy is taken from the orbital that it empties, in the distorted cell with that orbital filled, since r²SCAN would spread it out, and moves with the valence-band top from r²SCAN to HSE06. It isn't known whether the defect can turn positive, since no starting structure put a second hole into the first one's distortion.", "At a charge of −1, it has 4 O at 1.97 Å, where Be had 4 O at 1.64 Å. At a charge of 0 the defect has the localised hole. 74% of its orbital is on one O, with 8% on another O nearby. The first O's 3 bonds to Be, of 1.56 Å, lengthen by between 0.10 and 0.15 Å, and its bond to Na, of 1.97 Å, shortens by 0.01 Å.", "At a charge of 0 the defect can capture an electron from the conduction-band bottom, which frees 7.35 eV. The atoms then move, by 1.1 amu^½ Å in mass-weighted distance, and give 1.36 eV to phonons, so the emission peaks at 5.99 eV. Of that relaxation, 0.42 eV is the correction for the cell's size, mostly for the ions' polarisation beyond it. The motion and its forces are only those within the cell. By the forces that set off that motion, the phonons' mean energy is 107 meV, and so the Huang–Rhys factor is 13. That makes the band 0.90 eV wide at half its height in the cold, and 0.91 eV at 300 K. The two states' parabolas cross 6.6 eV up, which is the classical barrier to capture without light. Any error in HSE06's gap passes into these energies. Stiff modes rule the phonons' mean energy, so the Huang–Rhys factor is a lower bound. In our tests of an earlier version of this method in GaN, emission peaks were 0.15 to 0.9 eV too low, or 4 to 26% of its gap.", "At a charge of +1, r²SCAN's own state would be stable. It is left out, since this method can't put a further hole's energy on the same footing as the trapped first one's, so the defect may well turn positive.", "These further numbers aren't settled. States at a charge of +2 and +1 aren't counted, since this method can't put a further, loosely held hole on the same footing as the trapped first one. If they are counted, then by r²SCAN's own states, at +3, +2, +1, 0 and −1, without the trapped one, (+2/+1) lies 0.10 eV above the valence-band top, and (+1/0) lies 0.91 eV above the valence-band top.", "By this method a hole also traps itself in the perfect crystal, by 0.62 eV, so no more than the rest of its depth binds it to the defect.", "O₂ is taken as no richer than at 1000 K and 1 bar, and all else is at 0 K. With the Fermi level less than 4.12 eV below the conduction-band bottom its energy is below zero, so it would form until it had pushed the Fermi level back.", "The supercell's shape and volume were held, and the strain around this Na reaches its images, so the formation energies may be too high or too low.", "HSE06 often makes so wide a gap too narrow, by a few tenths of an eV or, in the widest, by over 2 eV, so levels may lie further from one edge or both than is given, and one just inside the true gap may be missed. The edges' error also passes into the formation energies of charged states, and of those with a shallow or localised carrier.", "The chemical potentials rest on energies at 0 K in r²SCAN, by our DFT code, of the elements, the host and any competing phases, each relaxed within its symmetry and searched for lower magnetic states in small cells. Those phases were picked from lists of known and predicted crystals by earlier calculations and learned potentials' estimates, so one may have been missed. Unmeasured cells that seem to be only the host with a little of the guest weren't counted."], "on HSE06": ["Our DFT code then relaxed the perfect cell and eight of the defect's structures in HSE06, on the same lattice. The perfect cell's atoms hardly moved. The valence-band top and the gap of 9.56 eV are HSE06's by our DFT code for the crystal's own cell, whose atoms were relaxed likewise, but on a k-mesh and with its symmetry kept. That hardly changed the gap.", "At each structure's end our DFT code searched for a lower electronic state, with the net spin free. The atoms were held in that search, so it can miss a state that is lower only once they have moved. For the states that count it found none more than 0.03 eV lower.", "At a charge of +3 the defect was also relaxed from the structure and spin that it has in DD-RSH-CAM, which gave the state that counts, whose gain on relaxing is from there. At a charge of +1 the defect was also relaxed from the structure and spin that it has in DD-RSH-CAM, which gave the state that counts, whose gain on relaxing is from there.", "With r²SCAN, VASP also relaxed the states that are stable or nearly so in a larger supercell, of 224 atoms whose images lie 12.5 Å apart, and corrected them likewise. That changed their energies by −0.02 eV at 0 and −0.11 eV at −1. HSE06 wasn't run in that cell, and its energies at those charges are given the same changes. Any other charge takes the change of the nearest one that was repeated without a trapped carrier. Where its own hole is spread and not trapped, that state takes the change of the one without it.", "As the Fermi level rises through the gap, the defect's charge goes from +1 to 0, then −1. (+1/0) lies 0.64 eV above the valence-band top and 8.92 eV below the conduction-band bottom. (0/−1) lies 1.10 eV above the valence-band top and 8.47 eV below the conduction-band bottom.", "Counting from the valence-band top, the study from r²SCAN's energies, in the same gap, has (0/−1) at 2.22 eV. That study's energy at a charge of 0 isn't plain r²SCAN's, whose self-interaction tends to spread a carrier. The trapped hole's energy is taken from its orbital, as calculated in the same structure without that carrier.", "At a charge of −1, it has 4 O at 1.99 Å, where Be had 4 O at 1.64 Å. At a charge of 0, with one unpaired electron and 68% of the atoms' spin on one O, it has 4 O at 1.99 Å, where Be had 4 O at 1.64 Å. At a charge of +1, with two unpaired electrons and 67% of the atoms' spin on two O, it has 4 O at 1.99 to 2.02 Å, where Be had 4 O at 1.64 Å.", "The defect's own relaxation in HSE06 gained 0.05 eV at +3, 0.22 eV at +2, 0.06 eV at +1, 0.01 eV at 0 and 0.01 eV at −1. With self-interaction taken out, the study in r²SCAN traps a hole 2.22 eV from the valence-band top, at a charge of 0. Methods can differ by half an eV or more on such a carrier, even on one structure.", "At a charge of 0 the defect can capture an electron from the conduction-band bottom, which frees 8.47 eV. The atoms then move, by 1.0 amu^½ Å in mass-weighted distance, and give 1.33 eV to phonons, so the emission peaks at 7.14 eV. Of that relaxation, 0.42 eV is the correction for the cell's size, mostly for the ions' polarisation beyond it. The motion and its forces are only those within the cell. By the forces that set off that motion, the phonons' mean energy is 108 meV, and so the Huang–Rhys factor is 12. That makes the band 0.89 eV wide at half its height in the cold, and 0.90 eV at 300 K. The two states' parabolas cross 9.6 eV up, which is the classical barrier to capture without light. Any error in HSE06's gap passes into these energies. Stiff modes rule the phonons' mean energy, so the Huang–Rhys factor is a lower bound. This hybrid's light, as it's calculated here, wasn't checked against measurement.", "These further numbers aren't settled. Another state at a charge of +3 isn't counted, since a carrier is held only weakly or loosely, and a distortion that wasn't calculated might trap it. If it is counted, then by HSE06's own states, at +3, +2, +1, 0 and −1, the uncounted state at a charge of +3 misses being stable by 2.85 eV. The energy of so spread a hole depends on the cell. At its one k-point, the perfect crystal's highest filled level lies 0.15 eV below the valence-band top, and the hole gains up to 0.18 eV by exchange with itself.", "No starting structure put a second hole into the first one's distortion, so a state with two may lie lower than any here, which would deepen its level or add one.", "HSE06 often makes so wide a gap too narrow, by a few tenths of an eV or, in the widest, by over 2 eV, so levels may lie further from one edge or both than is given, and one just inside the true gap may be missed.", "The search can miss holes that are trapped on separate anions, and the hybrid was given a further start for them only where its notes say so, on one choice of atoms. So a state with several holes may lie lower than any here, by some tenths of an eV or more, which would move or add levels on the valence band's side."], "on DD-RSH-CAM": ["Our DFT code then relaxed the perfect cell and seven of the defect's structures in DD-RSH-CAM, on the same lattice. The perfect cell's atoms hardly moved. The valence-band top and the gap of 11.66 eV are DD-RSH-CAM's by our DFT code for the crystal's own cell, whose atoms were relaxed likewise, but on a k-mesh and with its symmetry kept. That narrowed the gap by 0.01 eV. DD-RSH-CAM's share of exact exchange falls from 100% at short range to 34% at long range, which is the inverse of the crystal's electronic permittivity, and is half way between at 0.3 Å.", "At a charge of +3, some of the holes are in a bond between the host's own O atoms. In DD-RSH-CAM the lowest such bond that we found in the perfect crystal, calculated likewise, has its own level (+2/0) 1.08 eV above the valence-band top. The defect's state in DD-RSH-CAM lies 0.18 eV higher than it would with such holes in such bonds far away (by that bond's energy in the first supercell), so they are taken as the host's, and that method counts no charge from +3 up. Whether a charge more positive than +2 is stable isn't known.", "At each structure's end our DFT code searched for a lower electronic state, with the net spin free. The atoms were held in that search, so it can miss a state that is lower only once they have moved. For the states that count it found none more than 0.03 eV lower.", "At a charge of +1 the defect was also relaxed from the structure and spin that it has in HSE06, which gave no clearly lower state that it holds tightly.", "With r²SCAN, VASP also relaxed the states that are stable or nearly so in a larger supercell, of 224 atoms whose images lie 12.5 Å apart, and corrected them likewise. That changed their energies by −0.02 eV at 0 and −0.11 eV at −1. DD-RSH-CAM wasn't run in that cell, and its energies at those charges are given the same changes. Any other charge takes the change of the nearest one that was repeated without a trapped carrier. Where its own hole is spread and not trapped, that state takes the change of the one without it.", "As the Fermi level rises through the gap, the defect's charge seems to go from +3 to +2, then +1, then 0, then −1. (+3/+2) isn't settled, and came out 0.44 eV above the valence-band top and 11.23 eV below the conduction-band bottom. (+2/+1) lies 1.37 eV above the valence-band top and 10.29 eV below the conduction-band bottom. (+1/0) lies 2.11 eV above the valence-band top and 9.56 eV below the conduction-band bottom. (0/−1) lies 2.60 eV above the valence-band top and 9.06 eV below the conduction-band bottom.", "Counting from the valence-band top, the study from r²SCAN's energies, in HSE06's gap of 9.6 eV, has (0/−1) at 2.22 eV. That puts (0/−1) 7.35 eV below HSE06's conduction-band bottom. That study's energy at a charge of 0 isn't plain r²SCAN's, whose self-interaction tends to spread a carrier. The trapped hole's energy is taken from its orbital, as calculated in the same structure without that carrier.", "At a charge of −1, it has 4 O at 1.98 Å, where Be had 4 O at 1.64 Å. At a charge of 0, with one unpaired electron and 81% of the atoms' spin on one O, it has 4 O at 1.99 Å, where Be had 4 O at 1.64 Å. At a charge of +1, with two unpaired electrons and 80% of the atoms' spin on two O, it has 4 O at 1.98 to 2.02 Å, where Be had 4 O at 1.64 Å. At a charge of +2, with one unpaired electron and 84% of the atoms' spin on three O, it has 4 O at 2.00 to 2.04 Å, where Be had 4 O at 1.64 Å. At a charge of +3, it has 5 O at 2.06 to 2.36 Å, where Be had 4 O at 1.64 Å, and lies 0.3 Å off the site, and 4 O atoms have moved 0.6 to 0.7 Å off their sites, and two O have formed a bond of 1.45 Å.", "The defect's own relaxation in DD-RSH-CAM gained 5.69 eV at +3, 0.82 eV at +2, 1.11 eV at +1, 0.03 eV at 0 and 0.01 eV at −1. With self-interaction taken out, the study in r²SCAN traps a hole 2.22 eV from the valence-band top, at a charge of 0. Methods can differ by half an eV or more on such a carrier, even on one structure.", "At a charge of 0 the defect can capture an electron from the conduction-band bottom, which frees 9.06 eV. The atoms then move, by 1.1 amu^½ Å in mass-weighted distance, and give 1.63 eV to phonons, so the emission peaks at 7.43 eV. Of that relaxation, 0.44 eV is the correction for the cell's size, mostly for the ions' polarisation beyond it. The motion and its forces are only those within the cell. By the forces that set off that motion, the phonons' mean energy is 106 meV, and so the Huang–Rhys factor is 15. That makes the band 0.98 eV wide at half its height in the cold, and 1.00 eV at 300 K. The two states' parabolas cross 8.4 eV up, which is the classical barrier to capture without light. Any error in DD-RSH-CAM's gap passes into these energies. Stiff modes rule the phonons' mean energy, so the Huang–Rhys factor is a lower bound. This hybrid's light, as it's calculated here, wasn't checked against measurement.", "No starting structure put a second hole into the first one's distortion, so a state with two may lie lower than any here, which would deepen its level or add one.", "In our tests on oxides of Zn, Cd or main-group metals, DD-RSH-CAM's gap was usually wider than the measured one, in nine of them by 0.7 eV on average. So this gap may be too wide, and levels may lie nearer one edge or both than is given.", "The search can miss holes that are trapped on separate anions, and the hybrid was given a further start for them only where its notes say so, on one choice of atoms. So a state with several holes may lie lower than any here, by some tenths of an eV or more, which would move or add levels on the valence band's side.", "This Na has no valence electron left to give once the defect's charge is −1, so at +3 the further holes are on the host's atoms."]}, "run_times": ["HSE06 single point, with a search for lower states, in our DFT code, 2 runs (104 atoms): 123 to 206 s each on 8 vCPUs (AMD EPYC, Intel Xeon).", "HSE06 relaxation, with a search for lower states, in our DFT code, 9 runs (104 atoms): 61 to 1,984 s each on 8 vCPUs (AMD EPYC, Intel Xeon).", "HSE06 band edges of the host in our DFT code, 2 runs (4 atoms): 5 to 6 s each on 16 vCPUs (AMD EPYC).", "HSE06 relaxation of the host's own cell in our DFT code (4 atoms): 7 s on 8 vCPUs (AMD EPYC).", "DD-RSH-CAM single point, with a search for lower states, in our DFT code, 2 runs (104 atoms): 207 to 230 s each on 8 vCPUs (AMD EPYC, Intel Xeon).", "DD-RSH-CAM relaxation, with a search for lower states, in our DFT code, 9 runs (104 atoms): 119 to 2,294 s each on 8 vCPUs (AMD EPYC, Intel Xeon).", "DD-RSH-CAM band edges of the host in our DFT code (4 atoms): 6 s on 16 vCPUs (AMD EPYC).", "DD-RSH-CAM relaxation of the host's own cell in our DFT code (4 atoms): 14 s on 8 vCPUs (AMD EPYC).", "DD-RSH-CAM band edges of the host in our DFT code (4 atoms): 28 s on 8 vCPUs (Intel Xeon).", "HSE06 single point of a reference in our DFT code, 2 runs (1 to 2 atoms): 10 to 18 s each on 8 vCPUs (AMD EPYC).", "r²SCAN single point, with a search for lower states, in our DFT code, 3 runs (104 atoms): 47 to 68 s each on 8 vCPUs (AMD EPYC, Intel Xeon).", "r²SCAN single point of a reference in our DFT code, 2 runs (1 to 2 atoms): 3 to 4 s each on 8 vCPUs (AMD EPYC)."]}